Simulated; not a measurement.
{"formula": "CeY2PuO8", "space_group": "Pmmm", "property": "magnetic ground state among collinear orders", "method": {"name": "r²SCAN", "program": "dft", "known_error": "On compounds of Ce, Yb and the actinides in our tests, it told rightly whether a magnet has a net moment or is an antiferromagnet in 29 of 41, and gave moments to 30 of 43 that have no magnetic order."}, "notes": ["The moments are spins alone, and a site's is that within a sphere whose radius is about 0.4 of its atom's shortest bond.", "A label such as O2 counts that element's sites, in the structure's order.", "The values with spin–orbit coupling rest on a further run, with no atom moved and the spins started along c. All the others leave it out. A small change in an actinide's spin doesn't show that the coupling matters little.", "A partly filled 5f shell has several states in r²SCAN, and a calculation can end in one that is up to 0.1 eV per atom above the lowest, with another gap and another ranking of the magnetic orders.", "The moments on plutonium are the spins alone, without the orbital moment, which opposes the spin and is usually as large or larger. The real moments on plutonium, and their order, may be quite different, or they may vanish.", "r²SCAN puts the filled 5f levels of plutonium too high and the empty ones too low, so the real gap may be much wider than r²SCAN's, as it was by 1.5 to 2 eV in our tests of three dioxides."], "caution": "Some of these results are doubtful; see the notes after them.", "values": {"magnetic_order": "antiferromagnetic", "kind_of_order_is_decided_in_this_method": false, "net_moment_μB_per_formula_unit": 0.0, "site_moments_μB": {"Pu": [2.19, -2.19], "O2": [0.05, -0.05], "O3": [0.09, -0.09]}, "with_spin_orbit": {"sizes_of_spin_moments_μB": {"Pu": 2.01}}, "without_it_on_the_same_k_points": {"sizes_of_spin_moments_μB": {"Pu": 2.19}}, "list_of_orders": [{"order": "the ground state's order (spins opposed in none of the Pu–Pu pairs at 3.81 Å, all at 5.34 Å and none at 7.48 Å)", "energy_meV_per_magnetic_atom": -0.5}, {"order": "parallel spins", "energy_meV_per_magnetic_atom": 0}, {"order": "spins opposed in none of the Pu–Pu pairs at 3.81 Å, all at 5.34 Å and all at 7.48 Å", "energy_meV_per_magnetic_atom": 0.4}, {"order": "spins opposed in none of the Pu–Pu pairs at 3.81 Å, none at 5.34 Å and all at 7.48 Å", "energy_meV_per_magnetic_atom": 0.9}, {"order": "spins opposed in all of the Pu–Pu pairs at 3.81 Å, all at 5.34 Å and none at 7.48 Å", "energy_meV_per_magnetic_atom": 19.6}]}, "structure": {"cell": {"a": 3.807, "b": 5.345, "c": 7.479}, "sites": [["Ce", "1a", 0, 0, 0], ["Y", "2t", 0.5, 0.5, 0.253], ["Pu", "1c", 0, 0, 0.5], ["O", "2o", 0.5, 0.2486, 0], ["O", "2p", 0.5, 0.2305, 0.5], ["O", "4u", 0, 0.2402, 0.2703]], "relaxed_in": "r²SCAN", "starting_structure": "a calculated one from the Alexandria database"}, "ground_state": {"method": "r²SCAN", "program": "dft", "energy_above_hull_meV_per_atom": 52}, "notes_on_the_results": {"notes": ["By their coarse meshes of k-points, the list's energies can be several meV off.", "The magnetic order is undecided, since the lowest states are too close to rank with confidence. One of them has a net moment of 2.0 μB per formula unit, and the values are for another. Spins are parallel out to 3.81 Å, and opposed in all of the Pu–Pu pairs at 5.34 Å and in all at 6.56 Å. The spins form alternating (010) layers, 5.3 Å apart.", "This is the lowest state found from ten collinear starts. The list's distances and energies, per Pu, are from rougher runs with fewer k-points, on the structure relaxed from parallel spins. With the full k-points, and relaxed only where that promised a gain, this state lies 0.5 meV per Pu below parallel spins. Relaxing this order promised next to no gain, so its structure is the one to which the parallel start relaxed. The gap depends on the order: in r²SCAN and on the same k-points, another state, with a net moment of 2.0 μB per formula unit, has a gap that is 0.14 eV narrower. In the rougher runs, an opposed order at +0.4 meV per Pu has a gap in r²SCAN that is 0.28 eV wider than parallel spins'. The list leaves out further states, from +11.8 up."]}}